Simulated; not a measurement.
{"formula": "LaYC", "space_group": "Pmmn", "property": "magnetic ground state among collinear orders", "method": {"name": "r²SCAN+rVV10", "program": "dft", "known_error": "On metals with no moment on V to Ni or in an f shell in our tests, it told rightly whether a magnet has a net moment or is an antiferromagnet in 4 of 7, gave moments to 7 of 18 that have no magnetic order, and made weak magnets' moments several times too large. Its competing phases and elements may have used any of our builds. Put on one zero, their energies agreed within 0.13 meV per atom in nine of ten, but about one magnetic run in fifty ended in another state."}, "caution": "Some of these results are doubtful; see the notes after them.", "structure": {"origin_choice": 2, "cell": {"a": 3.66, "b": 5.087, "c": 8.201}, "sites": [["La", "2a", 0.25, 0.25, 0.1687], ["Y", "2a", 0.25, 0.25, 0.5903], ["C", "2b", 0.25, 0.75, 0.6185]], "relaxed_in": "r²SCAN+rVV10", "starting_structure": "a calculated one from the Alexandria database"}, "values": {"magnetic_order": "ferromagnetic", "kind_of_order_is_decided_in_this_method": false, "net_moment_μB_per_formula_unit": 0.15, "magnetisation_T": 0.023, "spin_polarisation_at_fermi_level_percent": -28, "list_of_orders": [{"order": "parallel spins", "energy_meV_per_magnetic_atom": 0}, {"order": "no moments", "energy_meV_per_magnetic_atom": 19.3}]}, "ground_state": {"method": "r²SCAN+rVV10", "program": "dft", "energy_above_hull_meV_per_atom": 31}, "notes_on_the_results": {"notes": ["By their coarse meshes of k-points, the list's energies can be several meV off.", "The polarisation is averaged over about 0.1 eV, and is negative since it favours the minority spin.", "The magnetic order is undecided, since no order with opposed spins was tried. The values are for parallel spins. The moment lies between the atoms. DFT often gives a metal weak moments that the real one lacks, so this one's may not be real.", "This is the lowest state found from two collinear starts. The list's distances and energies, per La, are from rougher runs with fewer k-points, on the structure relaxed from parallel spins. With the two compared states relaxed and with the full k-points, the best other state lies 16.9 meV per La higher. Most of the moment lies outside the spheres of the atoms that count as magnetic, so these energies aren't couplings between those atoms' spins."]}}